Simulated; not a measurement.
{"formula": "LaBi2Cu2O4Se2", "space_group": "I4/mmm", "property": "orbital make-up of the electronic states", "method": {"name": "r²SCAN+rVV10, with Löwdin's projections of the states", "program": "our DFT code", "known_error": "In our tests on 61 crystals, our DFT code and VASP agreed within 0.05 eV on a centre and 1 point on a share nine times in ten, but another choice of orbitals often changes a share by 10 to 60% of itself, and typically moves a centre by 0.1 eV, or by 0.3 for an early metal's d and 0.7 for a metal's p."}, "notes": ["Our DFT code projects the states on free atoms' orbitals, made orthogonal by Löwdin's method, and our own script averages over energy, so counts and shares are approximate.", "A shell's centre is the mean energy of the middle 80% of its filled states, over all its element's atoms, and its marks are the means around their 10% and 90% points. Its count includes its share of the bonds, so a formally empty shell has one too.", "What a shell has below the lowest energy that is counted, as in the 2s bands of N, O and F, is left out, so its count can be short.", "Energies are from the Fermi level, and states are counted down to −12 eV, or −17 for Bi 6s. A shell may have gaps between its marks, so its centre is a mean and needn't be a level. Weight in a distant band can pull a mark far out, and the centre too.", "Densities of states are of both spins, and are converged to about 5%, except beside narrow peaks and in dips. Those at the Fermi level are averaged over about 0.1 eV, so beside a steep edge they take in its tail.", "The rest of the states lies in shells that aren't named, such as most elements' outer s, or in no orbital, as between the atoms. Most metals' empty p shells aren't projected on, so their neighbours' counts and shares take in part of that weight.", "The d shell of La is wide enough to take in part of the neighbours' states, so its weight in the filled states and at the Fermi level can be too high.", "The f shell of La is empty in the free atom, so its count is mixed in from other states, and its weight in the filled states and at the Fermi level depends much on the projection.", "These states are calculated without spin–orbit coupling, which would split Bi 6p and Se 4p."], "structure": {"cell": {"a": 3.931, "c": 24.76}, "sites": [["La", "2a", 0, 0, 0], ["Bi", "4e", 0, 0, 0.3951], ["Cu", "4d", 0, 0.5, 0.25], ["O", "8g", 0, 0.5, 0.0614], ["Se", "4e", 0, 0, 0.1909]], "relaxed_in": "r²SCAN+rVV10", "starting_structure": "a calculated one from the Alexandria database"}, "values": {"filled_shells": {"La 5d": {"electrons_per_atom": 1.1, "centre_eV": -3.89, "lower_mark_eV": -5.7, "upper_mark_eV": -2.2}, "La 4f": {"electrons_per_atom": 0.2, "centre_eV": -2.64, "lower_mark_eV": -4.9, "upper_mark_eV": -1.8}, "Bi 6s": {"electrons_per_atom": 1.7, "centre_eV": -9.46, "lower_mark_eV": -11.3, "upper_mark_eV": -2.6}, "Bi 6p": {"electrons_per_atom": 1.5, "centre_eV": -4.5, "lower_mark_eV": -5.7, "upper_mark_eV": -2.2}, "Cu 3d": {"electrons_per_atom": 9.7, "centre_eV": -2.34, "lower_mark_eV": -3.8, "upper_mark_eV": -0.8}, "O 2p": {"electrons_per_atom": 4.9, "centre_eV": -3.28, "lower_mark_eV": -5.8, "upper_mark_eV": -1.9}, "Se 4p": {"electrons_per_atom": 4.8, "centre_eV": -3.17, "lower_mark_eV": -5.4, "upper_mark_eV": -0.4}}, "states_at_the_fermi_level_per_eV_per_atom": 0.21, "mean_states_per_eV_per_atom_in_ranges_from_the_fermi_level": {"−1.5 to 0 eV": 0.41, "−0.3 to 0 eV": 0.34, "0 to 0.3 eV": 0.25, "0 to 1.5 eV": 0.066}, "shares_at_the_fermi_level_percent": {"Se 4p": 51, "Cu 3d": 37, "Bi 6p": 3, "O 2p": 3, "Bi 6s": 2, "the rest": 3}, "states_at_the_fermi_level_per_eV_per_atom_of_its_element": {"La 5d": 0.008, "La 4f": 0.002, "Bi 6s": 0.02, "Bi 6p": 0.037, "Cu 3d": 0.43, "O 2p": 0.016, "Se 4p": 0.6}}, "ground_state": {"method": "r²SCAN+rVV10", "program": "our DFT code", "energy_above_hull_meV_per_atom": 0, "magnetic_order": "none"}, "notes_on_the_results": {"notes": ["Within 1.5 eV of the Fermi level the density of states, per eV and atom and averaged over about 0.1 eV, is highest (0.64) at −0.45 eV. It stays above half of that from −1.23 to −0.18 eV. Unaveraged, it is under 0.002, as in a gap or a very light band, from about +0.43 to +0.93 eV.", "The remaining notes are on the crystal's structure and ground state.", "The ground state's Fermi level lies about 0.4 eV below a gap of about 0.4 eV, with 1 hole between them for every 11 atoms."]}, "run_times": {"this_property": ["Our DFT code, r²SCAN+rVV10 single point with density of states (11 atoms, 9×9×9 k-mesh, 17×17×17 k-mesh for the density of states): 42 s on 16 vCPUs (AMD EPYC)."]}}